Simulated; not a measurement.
{"formula": "SrNi2P2", "space_group": "I4/mmm", "property": "band gap", "method": {"name": "HSE06, without phonons or spin–orbit coupling", "program": "dft", "known_error": "In our tests HSE06 closed several narrow gaps, of up to 0.3 eV, and an optical one of 0.75 eV. A zero can also be false where the real crystal has a lower symmetry."}, "values": {"band_gap_eV": 0.0}, "measured": ["Measured on SrNi2P2 (Immm): band gap 0 eV (a metal, no gap).", "Measured on SrNi2P2 (phase not stated): band gap 0 eV (a metal, no gap)."], "structure": {"cell": {"a": 3.887, "c": 11.105}, "sites": [["Sr", "2a", 0, 0, 0], ["Ni", "4d", 0, 0.5, 0.25], ["P", "4e", 0, 0, 0.3485]], "relaxed_in": "r²SCAN", "starting_structure": "a calculated one from the Materials Project"}, "ground_state": {"method": "r²SCAN", "program": "dft", "energy_above_hull_meV_per_atom": 0, "band_gap_eV": 0.0, "magnetic_order": "none"}, "notes_on_the_results": {"notes": ["The remaining notes are on the crystal's structure and ground state.", "The crystal's relaxation began in space group Immm with 15 atoms in the primitive cell, and ended within 0.03 Å of the higher symmetry of space group I4/mmm."]}, "run_times": {"this_property": ["HSE06 single point with band energies (5 atoms, 243 k-points, bands at 8 k-points): 66 s on 16 vCPUs (AMD EPYC)."]}}